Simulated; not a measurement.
{"material": "amorphous GeO₂", "defect": "electrons trapped by the film itself, singly and as a closed-shell pair", "method": "These results are calculated by density functional theory, in the hybrid HSE06 unless a key names another functional. The film is modelled by 6 periodic cells, with no surface, which were chosen from 11 for a low energy and a wide gap. First the learned potential PET-MAD-S 1.6 quenched them from the melt at about 60 K/ps, with springs to keep hot anions from pairing. r²SCAN then aged each by keeping whichever of over 100 local disturbances lowered it, and r²SCAN+rVV10 relaxed it to zero stress. Plain r²SCAN then relaxed its atoms once more. Each site is one cell, with the deepest trap that was found in it at each charge. A pair can lie elsewhere than a single carrier, or switch several bonds, so U needn't be one trap's. Our plane-wave PAW DFT code relaxed each charge at fixed volume and spin, first in r²SCAN (500 eV) from distorted starts and from the neighbouring charges' structures, and then in HSE06 (450 eV) from the best of those, at the k-point (¼, ¼, ¼), with Γ too for the band edges. Spin–orbit coupling and zero-point motion are left out. Charged cells have Kumagai and Oba's correction, and vertical levels that of Gake et al., both in our own code, with the film's dielectric constants from perturbation theory in r²SCAN, at Γ in one to three of its cells.", "known_error": "In our tests, mostly on vacancies, H and main-group guests in oxides and nitrides, a site's thermodynamic level in HSE06 moved by 0.05 eV in VASP at the same structures (root mean square), by 0.2 in a cell four times as large, and by 0.2 with 60% more starts, which moved a mean of six sites by 0.1. Most hardly moved, and a few by 1 eV or more. Those starts moved HSE06's vertical levels by 0.4 eV, and formation energies in both HSE06 and r²SCAN by 0.2, apart from two sites in Si₃N₄. Where we compared them, HSE06's gaps of such cells lay from about 1.5 eV under measured ones (SiO₂ and AlN) to about 1 over (Nb₂O₅), so whether a level near an edge is in a real film's gap isn't settled.", "check_against_measurements": "In HSE06, eleven vertical levels in amorphous oxides were 0.9 eV from measured absorption, photoemission and detrapping energies (root mean square), which misses our bar of 0.6, though an absorption also has the attraction that these leave out. The error in a change was 1.2 eV, against 2.1 for predicting none. HSE06's thermodynamic levels in two silicate glasses failed against redox potentials in melts: under 80% of pairs were in order, and changes were worse than predicting none. A melt compensates each charge and these cells don't, and the errors follow the defect's charge, by about 1 eV for each unit.", "definitions": "A level is the Fermi level at which two relaxed charges are equal in energy, whatever barrier lies between them. A vertical level keeps the atoms of its first charge, and has no attraction between electron and hole. Each method's edges are its own highest filled and lowest empty levels of the same cell with nothing added. They can be tail states, and they and the film's own traps can lie on the miscoordinated atoms that a fast quench leaves. U is the level at which a charge gains an electron less that at which it loses one. A carrier counts as spread if under about half of it lies in a sphere of 15 atoms' volume. So small a cell can't hold a shallow, hydrogen-like state. A state with no unpaired electron is spin-restricted. Each method has its own state of each charge, which is the lowest that it found, except that one with a spread carrier has to be 0.7 eV lower to count. Charges that weren't tried can be lower, as the film itself can trap further carriers. A bond is any contact within 0.45 Å of the covalent radii's sum that no third atom bridges at over 80°. An atom's spin or share is that in its Voronoi cell.", "charges_tried": ["0", "−1", "−2"], "site": "4 of 6", "the_host_cells_atoms_by_number_of_bonds_in_r2scan": {"Ge": {"4": 35, "5": 1}, "O": {"2": 71, "3": 1}}, "structure_before_relaxing_made_from_the_r2scan_host": {"lattice_angstrom": [[11.869, 0.055, -0.05], [0.055, 12.059, -0.165], [-0.05, -0.165, 12.231]], "positions_angstrom": {"Ge1": [2.55, 2.88, 2.69], "Ge2": [0.16, 8.13, 9.55], "Ge3": [2.22, 9.86, 6.77], "Ge4": [2.23, 8.12, 4.3], "Ge5": [9.19, 2.96, 6.04], "Ge6": [11.21, 7.44, 3.66], "Ge7": [11.16, 3.97, 8.07], "Ge8": [5.9, 1.23, 11.0], "Ge9": [8.82, 8.25, 9.52], "Ge10": [4.68, 5.85, 8.45], "Ge11": [6.89, 10.37, 10.67], "Ge12": [6.5, 4.24, 6.69], "Ge13": [1.86, 4.73, -0.04], "Ge14": [11.54, 9.73, 1.49], "Ge15": [11.7, 7.22, 0.14], "Ge16": [7.9, 3.45, 0.23], "Ge17": [6.11, 8.48, 0.77], "Ge18": [5.13, 2.55, 4.39], "Ge19": [2.1, 11.96, 1.6], "Ge20": [2.7, 9.53, 9.87], "Ge21": [6.92, 7.27, 6.94], "Ge22": [1.34, 5.29, 4.46], "Ge23": [8.05, 2.07, 3.3], "Ge24": [4.08, 11.91, 5.46], "Ge25": [1.48, 6.04, 7.77], "Ge26": [4.33, 10.14, 2.8], "Ge27": [8.66, 8.74, 4.87], "Ge28": [9.0, 0.45, 7.82], "Ge29": [9.6, 11.22, 3.54], "Ge30": [2.97, 0.39, 11.22], "Ge31": [4.07, 6.73, 11.26], "Ge32": [6.05, 11.85, 8.08], "Ge33": [10.84, 10.35, 6.32], "Ge34": [8.56, 6.64, -0.04], "Ge35": [0.94, 2.29, 9.94], "Ge36": [9.85, 2.2, 10.27], "O37": [4.37, 1.22, 11.84], "O38": [3.28, 5.21, 11.53], "O39": [9.49, 7.68, 3.72], "O40": [2.87, 8.48, 5.87], "O41": [5.21, 7.05, 7.27], "O42": [9.08, 0.69, 3.06], "O43": [11.48, 9.03, -0.09], "O44": [8.48, 9.67, 10.5], "O45": [2.34, 1.27, 9.86], "O46": [1.59, 5.37, 6.18], "O47": [4.82, 11.51, 6.96], "O48": [8.25, 10.3, 4.19], "O49": [10.06, 11.11, 7.69], "O50": [2.01, 1.22, 2.9], "O51": [0.86, 10.82, 2.06], "O52": [10.17, 6.46, 0.57], "O53": [7.54, 5.65, 6.63], "O54": [7.71, 5.16, 0.26], "O55": [5.86, 9.32, 11.59], "O56": [7.14, 8.13, 5.43], "O57": [6.97, 11.96, 11.39], "O58": [2.97, 5.57, 8.55], "O59": [11.41, 1.43, 10.43], "O60": [11.81, 8.03, 2.08], "O61": [10.42, 8.44, 8.9], "O62": [5.25, 6.39, 10.01], "O63": [7.65, 2.96, 6.9], "O64": [6.16, 10.44, 9.09], "O65": [4.88, 11.04, 4.17], "O66": [0.99, 5.97, 0.82], "O67": [6.55, 1.58, 4.04], "O68": [5.6, 1.16, 9.27], "O69": [3.53, 10.83, 10.68], "O70": [0.2, 6.82, 10.7], "O71": [10.42, 4.11, 6.49], "O72": [7.63, 2.86, 1.83], "O73": [0.49, 8.37, 4.62], "O74": [2.22, 3.44, 1.09], "O75": [8.57, 6.8, 10.47], "O76": [0.52, 10.03, 7.06], "O77": [4.27, 3.02, 2.95], "O78": [3.05, 8.03, 10.7], "O79": [5.58, 4.02, 5.22], "O80": [4.06, 1.57, 5.38], "O81": [1.22, 7.71, 8.17], "O82": [4.9, 7.24, 0.55], "O83": [5.77, 9.34, 2.24], "O84": [9.91, 8.88, 6.08], "O85": [9.36, 2.65, 11.87], "O86": [0.59, 2.75, 8.27], "O87": [3.69, 11.22, 1.59], "O88": [1.74, 0.5, 0.17], "O89": [1.66, 3.67, 3.96], "O90": [2.48, 11.26, 5.71], "O91": [5.43, 4.32, 8.06], "O92": [10.85, 11.23, 4.78], "O93": [9.81, 1.43, 6.62], "O94": [7.74, 8.15, 8.17], "O95": [8.78, 1.07, 9.45], "O96": [2.99, 9.04, 3.05], "O97": [2.46, 6.46, 3.79], "O98": [8.94, 3.17, 4.34], "O99": [7.73, 7.87, 0.89], "O100": [10.05, 10.32, 2.1], "O101": [0.96, 9.63, 10.01], "O102": [9.92, 3.64, 9.26], "O103": [11.85, 5.51, 8.38], "O104": [7.47, 12.08, 7.09], "O105": [0.98, 3.76, 10.89], "O106": [3.17, 9.77, 8.22], "O107": [11.57, 5.76, 3.92], "O108": [6.6, 2.77, 11.36]}}, "gap_in_hse06_ev": 5.14, "gap_in_r2scan_ev": 3.87, "levels": [{"charges": "0/−1", "above_valence_edge_in_hse06_ev": 4.83, "below_conduction_edge_in_hse06_ev": 0.3, "above_valence_edge_in_r2scan_ev": 3.85}, {"charges": "−1/−2", "above_valence_edge_in_hse06_ev": 3.99, "below_conduction_edge_in_hse06_ev": 1.14, "above_valence_edge_in_r2scan_ev": 3.1}, {"charges": "0/−2", "above_valence_edge_in_hse06_ev": 4.41, "below_conduction_edge_in_hse06_ev": 0.72, "above_valence_edge_in_r2scan_ev": 3.48}], "vertical_levels": [{"from_charge": "−1", "to_charge": "0", "above_valence_edge_in_hse06_ev": 2.34, "below_conduction_edge_in_hse06_ev": 2.79}, {"from_charge": "−1", "to_charge": "−2", "above_valence_edge_in_hse06_ev": 6.11, "below_conduction_edge_in_hse06_ev": -0.97, "notes_on_hse06": ["Here it lies within the conduction band."]}, {"from_charge": "−2", "to_charge": "−1", "above_valence_edge_in_hse06_ev": 1.2, "below_conduction_edge_in_hse06_ev": 3.93}], "u_by_charge_in_hse06_ev": {"−1": -0.84}, "gained_by_the_glass_itself_in_hse06_ev": 0.04, "gained_by_the_glass_itself_in_r2scan_ev": 0.06, "states_in_hse06": [{"charge": "0", "unpaired_electrons": 0, "lowest_of_the_charges_tried_at_fermi_levels": "below 4.41 eV", "unpaired_electrons_tried_in_either_method": [0], "starts": {"HSE06": 1, "r²SCAN": 6}, "largest_force_ev_per_angstrom": 0.015, "relaxed_positions_of_atoms_that_moved_over_0.15_angstrom": {"Ge1": [2.55, 3.02, 2.75], "Ge3": [2.04, 9.93, 6.56], "Ge4": [2.44, 8.34, 3.99], "Ge5": [9.3, 2.83, 6.01], "Ge6": [10.34, 6.99, 3.16], "Ge9": [8.89, 8.19, 9.71], "Ge10": [4.52, 5.62, 8.51], "Ge11": [7.08, 10.43, 10.55], "Ge14": [11.93, 9.66, 2.32], "Ge15": [11.82, 7.1, 0.36], "Ge16": [8.02, 3.38, 0.29], "Ge17": [6.06, 8.68, 0.65], "Ge19": [1.91, 12.1, 1.63], "Ge20": [2.61, 9.6, 9.76], "Ge21": [6.8, 7.27, 7.23], "Ge22": [1.01, 5.52, 4.24], "Ge23": [8.03, 1.86, 3.28], "Ge25": [1.37, 6.05, 7.6], "Ge26": [4.42, 10.28, 2.74], "Ge27": [8.34, 8.5, 4.86], "Ge29": [9.36, 10.92, 3.34], "Ge31": [3.87, 6.86, 11.26], "Ge33": [10.58, 10.18, 6.16], "Ge34": [8.55, 6.73, 0.32], "Ge35": [1.09, 2.28, 9.87], "O38": [2.49, 6.06, 11.95], "O39": [8.73, 7.11, 3.82], "O40": [2.58, 8.48, 5.73], "O41": [5.12, 7.02, 7.63], "O42": [8.7, 0.33, 2.84], "O43": [12.44, 8.57, 0.98], "O44": [8.68, 9.74, 10.5], "O46": [1.02, 5.87, 5.93], "O48": [8.03, 9.94, 3.95], "O49": [9.89, 10.91, 7.6], "O50": [1.99, 1.39, 2.92], "O51": [0.43, 11.27, 1.76], "O52": [10.13, 6.94, 1.26], "O54": [8.03, 5.11, 0.51], "O55": [6.12, 9.18, 11.29], "O56": [6.91, 8.28, 5.82], "O58": [2.88, 5.31, 8.02], "O59": [11.57, 1.52, 10.49], "O60": [13.36, 9.75, 3.4], "O61": [10.4, 8.27, 8.87], "O62": [4.73, 5.74, 10.24], "O64": [6.43, 10.53, 8.95], "O65": [4.84, 11.33, 4.06], "O66": [0.35, 5.4, 0.82], "O70": [-0.17, 6.92, 10.93], "O73": [-0.48, 8.23, 3.55], "O74": [2.51, 3.61, 1.11], "O75": [8.87, 6.89, 10.9], "O76": [0.33, 9.85, 6.72], "O77": [4.27, 3.12, 3.07], "O78": [3.39, 8.1, 10.16], "O80": [4.09, 1.69, 5.52], "O81": [1.25, 7.63, 8.33], "O82": [4.8, 7.5, 0.46], "O83": [5.85, 9.95, 1.8], "O84": [9.72, 8.68, 5.92], "O87": [3.36, 11.11, 1.64], "O88": [1.87, 0.77, 0.2], "O89": [1.64, 3.95, 3.91], "O92": [10.44, 11.18, 4.73], "O93": [9.98, 1.44, 6.8], "O94": [7.59, 7.88, 8.63], "O95": [8.96, 0.93, 9.51], "O96": [3.99, 8.68, 3.28], "O97": [2.03, 6.72, 3.47], "O98": [9.15, 2.75, 4.29], "O99": [7.52, 7.85, 1.11], "O100": [10.18, 10.04, 2.1], "O101": [0.91, 9.48, 10.2], "O104": [7.52, 12.29, 7.03], "O105": [1.42, 3.76, 10.74], "O106": [2.82, 10.04, 8.1], "O107": [11.21, 5.56, 3.61]}}, {"charge": "−1", "unpaired_electrons": 1, "carriers": "bound", "correction_included_in_hse06_ev": 0.31, "atoms_with_most_spin": [{"atom": "Ge6", "spin": 0.53, "bonds": "O at 1.75, O at 1.79, O at 1.79 Å"}, {"atom": "O107", "spin": 0.13, "bonds": "Ge at 1.73, Ge at 1.79 Å"}, {"atom": "O73", "spin": 0.11, "bonds": "Ge at 1.75, Ge at 1.85 Å"}], "other_minima": [{"uncorrected_energy_over_this_in_hse06_ev": 0.89, "unpaired_electrons": 1}], "unpaired_electrons_tried_in_either_method": [1], "starts": {"HSE06": 6, "r²SCAN": 28}, "largest_force_ev_per_angstrom": 0.009, "relaxed_positions_of_atoms_that_moved_over_0.15_angstrom": {"Ge1": [2.55, 3.04, 2.76], "Ge3": [2.04, 9.95, 6.54], "Ge4": [2.51, 8.34, 3.99], "Ge5": [9.29, 2.85, 6.04], "Ge6": [10.5, 6.83, 3.38], "Ge10": [4.66, 5.69, 8.69], "Ge11": [7.07, 10.43, 10.54], "Ge13": [1.68, 4.72, 0.05], "Ge14": [11.92, 9.63, 2.31], "Ge16": [8.08, 3.37, 0.27], "Ge17": [6.03, 8.7, 0.64], "Ge18": [5.12, 2.71, 4.5], "Ge19": [1.97, 12.07, 1.68], "Ge20": [2.57, 9.62, 9.73], "Ge21": [6.76, 7.32, 7.11], "Ge22": [1.25, 5.5, 4.53], "Ge23": [8.03, 1.9, 3.29], "Ge26": [4.5, 10.29, 2.76], "Ge27": [8.35, 8.46, 4.81], "Ge29": [9.37, 10.92, 3.31], "Ge31": [3.88, 6.93, 11.3], "Ge32": [6.11, 11.99, 8.0], "Ge33": [10.56, 10.19, 6.15], "Ge35": [1.08, 2.24, 9.91], "Ge36": [9.99, 2.07, 10.29], "O37": [4.54, 1.13, 11.83], "O38": [2.65, 5.88, 11.88], "O39": [8.82, 7.02, 3.96], "O40": [2.62, 8.52, 5.73], "O41": [5.11, 7.0, 7.61], "O42": [8.66, 0.35, 2.88], "O43": [12.45, 8.59, 0.94], "O44": [8.66, 9.72, 10.42], "O45": [2.5, 1.27, 9.87], "O46": [1.92, 5.51, 6.14], "O48": [8.06, 9.9, 3.88], "O49": [9.95, 10.93, 7.61], "O50": [2.1, 1.37, 2.96], "O51": [0.48, 11.27, 1.83], "O52": [10.03, 7.26, 0.7], "O53": [7.51, 5.76, 6.81], "O54": [8.2, 5.08, 0.36], "O55": [6.08, 9.23, 11.28], "O56": [6.82, 8.22, 5.63], "O58": [2.95, 5.38, 8.65], "O59": [11.57, 1.37, 10.41], "O60": [13.42, 9.7, 3.33], "O61": [10.4, 8.24, 8.79], "O62": [5.05, 6.03, 10.36], "O64": [6.32, 10.58, 8.98], "O65": [4.88, 11.37, 4.07], "O66": [0.34, 5.53, 0.83], "O67": [6.51, 1.74, 4.11], "O68": [5.73, 1.26, 9.25], "O70": [0.03, 6.91, 10.8], "O73": [-0.57, 8.33, 3.58], "O74": [2.42, 3.58, 1.11], "O76": [0.32, 9.85, 6.67], "O77": [4.25, 3.26, 3.1], "O78": [3.27, 8.08, 10.16], "O79": [5.6, 4.14, 5.37], "O80": [4.06, 1.73, 5.48], "O82": [4.59, 7.74, 0.53], "O83": [5.94, 9.96, 1.82], "O84": [9.63, 8.74, 5.98], "O85": [9.49, 2.46, 11.9], "O87": [3.44, 11.11, 1.65], "O88": [1.9, 0.75, 0.25], "O89": [1.54, 3.93, 3.85], "O90": [2.46, 11.41, 5.64], "O91": [5.55, 4.27, 8.21], "O92": [10.4, 11.21, 4.72], "O93": [9.97, 1.43, 6.8], "O94": [7.61, 8.19, 8.32], "O95": [8.93, 0.94, 9.49], "O96": [4.09, 8.7, 3.34], "O97": [2.13, 6.68, 3.58], "O98": [9.14, 2.79, 4.32], "O99": [7.39, 7.67, 0.95], "O100": [10.2, 10.15, 2.02], "O101": [0.85, 9.54, 10.06], "O102": [10.05, 3.54, 9.31], "O104": [7.52, 12.25, 7.02], "O105": [1.17, 3.72, 10.84], "O106": [2.83, 10.08, 8.08], "O107": [11.41, 5.83, 4.56], "O108": [6.74, 2.78, 11.41]}}, {"charge": "−2", "unpaired_electrons": 0, "carriers": "bound", "lowest_of_the_charges_tried_at_fermi_levels": "above 4.41 eV", "correction_included_in_hse06_ev": 1.0, "shortest_new_or_shortened_unbridged_contacts_between_the_films_cations": ["Ge6–Ge27 at 2.48 Å"], "trapped_pairs": [{"what": "a pair of electrons", "mainly_on": [{"atom": "O39", "share": 0.33, "bonds": "Ge at 1.72, Ge at 1.87 Å"}, {"atom": "Ge27", "share": 0.13, "bonds": "O at 1.76, O at 1.77, O at 1.79, Ge at 2.48 Å"}]}], "unpaired_electrons_tried_in_either_method": [0], "starts": {"HSE06": 1, "r²SCAN": 48}, "largest_force_ev_per_angstrom": 0.01, "relaxed_positions_of_atoms_that_moved_over_0.15_angstrom": {"Ge1": [2.4, 3.2, 2.72], "Ge3": [2.03, 10.01, 6.56], "Ge4": [2.18, 8.32, 4.05], "Ge5": [9.25, 2.73, 6.16], "Ge6": [10.01, 6.87, 3.01], "Ge8": [5.99, 1.19, 11.15], "Ge9": [8.72, 8.11, 9.69], "Ge13": [1.65, 4.82, -0.04], "Ge14": [11.89, 9.71, 2.09], "Ge15": [11.77, 7.45, 0.33], "Ge16": [8.16, 3.38, 0.23], "Ge17": [6.0, 8.52, 0.65], "Ge18": [5.08, 2.78, 4.36], "Ge19": [1.94, 12.19, 1.75], "Ge20": [2.48, 9.65, 9.71], "Ge22": [0.79, 5.53, 4.34], "Ge24": [4.14, 12.05, 5.42], "Ge25": [1.35, 6.07, 7.64], "Ge27": [8.72, 8.36, 4.51], "Ge28": [8.97, 0.2, 7.87], "Ge29": [9.36, 11.05, 3.36], "Ge31": [3.87, 6.87, 11.12], "Ge32": [6.0, 12.01, 8.12], "Ge33": [10.64, 10.27, 6.07], "Ge34": [8.61, 6.64, 0.17], "Ge36": [9.97, 1.92, 10.27], "O37": [4.47, 1.03, 11.99], "O38": [2.94, 5.45, 11.46], "O39": [9.23, 5.95, 1.8], "O40": [2.38, 8.49, 5.78], "O42": [8.62, 0.41, 2.82], "O43": [12.57, 9.04, 0.61], "O44": [8.56, 9.75, 10.34], "O45": [2.52, 1.41, 9.98], "O46": [1.24, 5.5, 6.02], "O47": [4.71, 11.83, 7.03], "O48": [8.15, 9.94, 3.97], "O49": [9.7, 10.7, 7.48], "O50": [2.13, 1.49, 2.97], "O51": [0.47, 11.4, 2.06], "O52": [10.11, 7.54, -0.22], "O53": [7.67, 5.58, 6.87], "O54": [8.26, 4.98, -0.35], "O55": [5.95, 9.23, 11.37], "O56": [7.29, 7.88, 5.41], "O58": [2.92, 5.56, 8.19], "O59": [11.57, 1.24, 10.34], "O60": [12.74, 9.45, 3.64], "O61": [10.32, 8.02, 9.04], "O62": [5.05, 6.23, 9.99], "O65": [5.01, 11.19, 4.17], "O66": [0.57, 5.8, 0.88], "O67": [6.37, 1.8, 3.71], "O68": [5.71, 1.27, 9.41], "O69": [3.32, 10.83, 10.67], "O70": [0.52, 7.0, 10.92], "O71": [10.44, 3.93, 6.55], "O72": [8.09, 3.13, 1.94], "O73": [-0.59, 7.73, 2.24], "O74": [2.32, 3.63, 1.05], "O75": [7.96, 6.97, 10.71], "O76": [0.35, 10.32, 6.79], "O77": [4.05, 3.54, 3.19], "O78": [3.12, 8.11, 10.17], "O79": [5.77, 4.11, 5.25], "O80": [4.1, 1.71, 5.33], "O81": [1.04, 7.71, 8.12], "O82": [4.58, 7.52, 0.42], "O83": [5.8, 9.72, 1.9], "O84": [10.12, 8.68, 5.59], "O85": [9.43, 2.23, 11.88], "O87": [3.38, 11.18, 1.81], "O88": [1.8, 0.73, 0.28], "O89": [1.2, 3.96, 3.72], "O90": [2.56, 11.32, 5.5], "O92": [10.4, 11.4, 4.74], "O93": [9.91, 1.3, 6.91], "O95": [8.91, 0.74, 9.53], "O96": [3.67, 8.74, 3.28], "O97": [1.89, 6.67, 3.61], "O98": [9.06, 2.7, 4.45], "O99": [7.39, 7.61, 1.08], "O100": [10.16, 10.11, 2.16], "O101": [0.74, 9.64, 9.92], "O102": [9.99, 3.38, 9.29], "O105": [0.84, 3.68, 10.95], "O106": [2.88, 10.05, 8.06], "O107": [10.95, 5.84, 4.12], "O108": [6.63, 2.67, 11.71]}}]}